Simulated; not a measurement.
{"formula": "PtGe2", "space_group": "Pnnm", "property": "Bader charges", "method": {"name": "r²SCAN, with Bader's analysis of the density", "program": "our DFT code", "known_error": "In our tests on over 100 crystals, our DFT code's and VASP's mean charges of an element differed by 0.01 e in the median, and by about 0.3 e at most, in perchlorates, where our DFT code's match a calculation with all the electrons."}, "notes": ["A Bader charge is not an oxidation state: in a salt it's usually smaller, and in an alloy it also counts how the atoms share the space.", "Our own script averages the atoms' charges, and gives any maximum of the density on a bond between two like atoms of a non-metal or metalloid to those atoms.", "Electrons between the atoms, as in an electride, count as an atom's unless the density has a maximum there.", "The values leave out spin–orbit coupling."], "caution": "The crystal's structure or ground state is in some doubt; see the notes after the results.", "structure": {"cell": {"a": 5.768, "b": 6.227, "c": 2.958}, "sites": [["Pt", "2a", 0, 0, 0], ["Ge", "4g", 0.1679, 0.3731, 0]], "relaxed_in": "r²SCAN", "starting_structure": "a measured one from the Crystallography Open Database"}, "values": {"mean_charges_e": {"Pt": -0.79, "Ge": 0.4}, "mean_basin_volumes_Å3": {"Pt": 20.3, "Ge": 16.4}}, "ground_state": {"method": "r²SCAN", "program": "our DFT code", "energy_above_hull_meV_per_atom": 16, "magnetic_order": "none"}, "notes_on_the_results": {"notes": ["The remaining notes are on the crystal's structure and ground state.", "Learned potentials relaxed some other structures of this formula and put them higher, and DFT didn't calculate them, so one may still be lower."]}, "run_times": {"this_property": ["Our DFT code, r²SCAN single point with Bader charges (6 atoms, 882 k-points): 16 s on 4 vCPUs (AMD EPYC)."]}}